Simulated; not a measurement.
{"material": "amorphous SiO₂/largely crystalline HfO₂ with an oxide layer of Li, at 10.9×10¹⁴ cations/cm²", "family": "thinner and thicker dipole layers between amorphous silica and largely crystalline hafnia", "design": {"dopant": "Li", "codopant": null, "share": 50, "cations": 12}, "added_cations_1e14_per_cm2": {"Li": 10.88}, "method": "Learned potentials made this structure. NEP89 quenched the two films, and PET-MAD relaxed them, and then, with every mass set to 25 u, melted the middle of the stack at 5000 K, held it at 3200 K for 4.5 ps, cooled it to 1400 K in 9 ps and then to 100 K, and relaxed it. r²SCAN at 500 eV (PAW, Γ point, dipole correction) then relaxed it for up to 12 steps, towards 0.12 eV/Å. Atoms tagged 0 stayed where the potentials put them, and those tagged 2 moved as one body. The undoped stacks' and crystalline oxides' values were calculated beforehand in the DFT code, with the same PAW files. A threshold shift is the vacuum step of a blank, which is the same stack with a layer of HfO₂, less this stack's. The blank's layer has as many cations as this one. What HSE06 adds to the blank is taken from a blank with eight. No cell was tested for whether bonds still join the silica to the hafnia.", "check_against_measurements": "At this dose the method failed its check. With La, Al and Y, mean shifts from the blank were 0.37 V off, where predicting no shift gives 0.29, though the three came out in the measured order. From the stack with no layer, which wasn't the check's zero, they were 0.20 V off. The measured values were interpolated or scaled from other doses, and the other elements and quantities are unchecked at this one. No measured shift was compared for Li.", "limits": "There is no silicon channel, gate metal or fixed charge, and the layer was put at the interface by hand. The potentials have no explicit long-range electrostatics. PET-MAD's energies favour large dipoles more than r²SCAN's do, so it probably exaggerates differences between layers. The slab's free faces can set its gap. The melt's height is fixed by an assumed volume for each oxide, which the added thickness mostly repeats.", "note": "This is one small glass. Its step scatters from glass to glass by 0.6 to 1.2 V, depending on the layer, so only the mean of many is a prediction. A state's shares are as the DFT code divides it among the atoms, and another division would give other shares.", "zero_of_the_shifts": "The blank only adds HfO₂ to HfO₂, which should shift nothing, yet its vacuum step lies 0.41 ± 0.05 V from that of the stack with no layer, for an unknown cause. So the zero of these shifts is unsure by about that much, and those from the blank were mostly more negative than the measured ones.", "threshold_shift_of_all_cells_V": {"mean": -1.073, "standard_error": 0.085, "cells": 125, "mean_from_the_stack_with_no_layer": -0.671}, "r2SCAN": {"vacuum_step_hafnia_less_silica_eV": -0.458, "slab_gap_eV": 4.579, "highest_filled_state_shares": {"O": 0.95, "Si": 0.0, "Hf": 0.05, "Li": 0.0}, "lowest_empty_state_shares": {"O": 0.41, "Si": 0.01, "Hf": 0.58, "Li": 0.01}, "threshold_shift_V": -1.297, "largest_force_left_eV_per_angstrom": 0.09, "dopants": {"Li": {"effective_coordination_number": 3.02, "oxygen_bond_angstrom": 1.954, "share_of_its_oxygens_on_Si": 0.4, "share_of_its_oxygens_on_Hf": 0.8}}, "Si_O_Si_bridges": 40, "oxygens_on_one_Si": 16, "O_O_bonds": 0}, "structure_from_the_learned_potentials": {"cell_angstrom": [10.5, 10.5, 28.0], "elements": "O Si O Si O O O O O O Si O Si O O O O Si O Si O O O Si O O Si O O O O Si Si Si O O Si O Si O O O O O O O Si Si Si O Si O Si Si O Si O O O O Si O Si Si O O O O O O Si O O Hf O O Hf Hf Hf Hf O Hf O O Hf O Hf Hf Hf Hf O Hf O O O Hf O O Hf Hf O O O O O O O O O O O Hf Hf O O O O O Hf O Hf Hf O Hf Hf O O O Hf O O O O O O O Hf O O O O O O O O O Li Li Li Li O O O Li Li Li Li Li Li Li O Li", "tags": "011100111010010010100100011001100000111000110001110100000111101111111011211212222112122221111221122112222122121211212221211211122221121111121211111111111111111111", "positions_angstrom": [[3.092, 1.121, 7.683], [9.749, 8.261, 11.491], [5.218, 5.934, 10.082], [6.888, 8.714, 11.257], [2.183, 6.984, 5.892], [3.866, 6.94, 7.933], [1.947, 2.546, 9.433], [10.447, 7.07, 10.634], [9.733, 1.761, 10.07], [9.058, 6.115, 8.601], [0.022, 0.515, 10.732], [5.565, 9.463, 7.525], [1.804, 0.98, 8.649], [0.372, 4.633, 9.695], [3.583, 2.873, 5.869], [0.832, 9.074, 6.531], [7.15, 1.583, 10.267], [8.568, 6.41, 7.091], [1.448, 0.092, 9.939], [7.041, 9.083, 8.087], [3.903, 4.361, 8.166], [6.316, 5.666, 12.593], [1.005, 6.893, 8.204], [4.42, 4.039, 6.652], [9.868, 6.897, 6.202], [5.498, 7.939, 11.709], [2.945, 9.715, 15.242], [9.535, 0.22, 5.523], [8.294, 2.97, 8.152], [5.192, 5.672, 15.11], [2.694, 10.373, 16.751], [8.001, 0.454, 6.055], [0.483, 0.132, 6.257], [3.167, 1.306, 6.078], [6.786, 10.088, 5.318], [8.024, 4.979, 6.468], [2.937, 4.574, 13.014], [6.626, 7.669, 14.522], [6.474, 6.074, 14.214], [7.524, 7.674, 7.333], [7.779, 2.079, 5.877], [0.487, 0.898, 7.704], [6.924, 8.869, 9.657], [7.684, 5.074, 14.582], [7.997, 10.326, 7.585], [5.934, 3.531, 6.859], [3.774, 6.914, 6.288], [8.348, 2.622, 9.782], [1.789, 3.977, 10.188], [0.405, 0.853, 12.262], [7.532, 3.424, 6.801], [3.755, 5.863, 12.355], [3.947, 5.738, 9.039], [5.308, 9.598, 5.928], [4.627, 8.132, 5.577], [0.841, 7.464, 6.68], [4.285, 0.281, 5.511], [5.174, 1.534, 12.196], [6.891, 10.102, 12.064], [8.168, 7.785, 11.653], [6.675, 1.26, 11.803], [4.343, 5.45, 5.824], [0.052, 6.168, 9.312], [5.135, 6.335, 11.689], [8.189, 3.974, 10.61], [1.968, 5.214, 14.166], [2.014, 3.844, 11.818], [2.679, 5.373, 9.949], [9.642, 9.645, 10.625], [1.712, 0.873, 5.446], [9.133, 4.942, 15.334], [0.433, 1.367, 15.317], [3.672, 3.05, 20.676], [5.218, 7.451, 16.304], [5.464, 3.262, 17.372], [8.872, 8.296, 22.63], [0.461, 10.242, 13.908], [10.169, 3.045, 22.259], [2.258, 8.298, 21.158], [4.921, 3.046, 22.26], [6.393, 10.046, 20.868], [8.468, 1.743, 14.702], [7.445, 10.089, 16.944], [8.921, 6.545, 20.673], [8.696, 9.854, 18.45], [8.872, 1.298, 22.63], [10.169, 6.545, 22.258], [10.17, 10.045, 22.259], [7.506, 1.296, 21.155], [1.392, 6.685, 15.404], [2.339, 8.381, 19.006], [3.822, 2.926, 18.484], [3.193, 7.112, 16.342], [8.921, 10.045, 20.673], [3.623, 8.299, 22.634], [6.477, 1.398, 17.108], [7.067, 6.802, 17.033], [3.623, 4.802, 22.634], [2.257, 4.799, 21.159], [2.936, 6.52, 18.322], [4.938, 8.677, 17.954], [0.813, 4.796, 22.681], [3.623, 1.299, 22.633], [8.872, 4.797, 22.631], [1.144, 6.548, 20.87], [1.186, 6.065, 17.268], [8.923, 3.046, 20.672], [6.066, 8.295, 22.678], [7.785, 1.371, 18.962], [6.394, 3.045, 20.87], [0.176, 2.94, 18.132], [4.92, 10.045, 22.26], [1.176, 1.474, 17.199], [7.558, 8.23, 19.142], [6.065, 1.296, 22.681], [4.418, 9.09, 15.131], [1.143, 3.046, 20.871], [1.144, 10.048, 20.87], [7.507, 4.796, 21.155], [8.244, 2.364, 16.68], [2.256, 1.297, 21.159], [8.558, 6.622, 18.228], [9.676, 8.166, 17.709], [7.506, 8.296, 21.155], [3.68, 10.006, 18.576], [2.619, 4.646, 19.051], [1.551, 8.75, 15.111], [3.672, 10.047, 20.675], [4.92, 6.545, 22.259], [6.393, 6.545, 20.868], [3.672, 6.549, 20.674], [7.705, 4.806, 19.062], [10.481, 0.117, 18.009], [0.814, 8.296, 22.682], [7.704, 2.084, 12.822], [2.456, 1.31, 18.992], [8.791, 3.177, 18.441], [4.803, 6.058, 17.956], [9.05, 4.879, 16.974], [0.814, 1.295, 22.683], [2.642, 2.986, 16.879], [6.065, 4.795, 22.681], [4.934, 1.052, 18.418], [2.583, 0.227, 14.034], [0.042, 8.542, 12.837], [9.009, 10.358, 14.448], [4.103, 4.046, 15.583], [8.048, 8.933, 15.416], [6.233, 4.962, 17.538], [1.298, 4.299, 17.734], [6.459, 1.471, 15.116], [9.978, 6.269, 15.002], [9.62, 3.564, 14.614], [0.925, 3.081, 14.488], [5.7, 9.282, 13.75], [0.834, 8.912, 17.888], [5.808, 7.291, 19.012], [3.415, 1.564, 12.8], [7.724, 5.566, 9.984], [5.408, 2.428, 13.813], [3.767, 3.417, 13.739], [7.973, 3.994, 12.434]]}, "structure_after_r2SCAN": {"cell_angstrom": [10.5, 10.5, 28.0], "elements": "O Si O Si O O O O O O Si O Si O O O O Si O Si O O O Si O O Si O O O O Si Si Si O O Si O Si O O O O O O O Si Si Si O Si O Si Si O Si O O O O Si O Si Si O O O O O O Si O O Hf O O Hf Hf Hf Hf O Hf O O Hf O Hf Hf Hf Hf O Hf O O O Hf O O Hf Hf O O O O O O O O O O O Hf Hf O O O O O Hf O Hf Hf O Hf Hf O O O Hf O O O O O O O Hf O O O O O O O O O Li Li Li Li O O O Li Li Li Li Li Li Li O Li", "tags": "011100111010010010100100011001100000111000110001110100000111101111111011211212222112122221111221122112222122121211212221211211122221121111121211111111111111111111", "positions_angstrom": [[3.092, 1.121, 7.683], [9.719, 8.112, 11.41], [5.201, 5.914, 10.066], [6.86, 8.606, 11.219], [2.183, 6.984, 5.892], [3.866, 6.94, 7.933], [1.96, 2.506, 9.413], [10.457, 6.892, 10.644], [9.718, 1.622, 10.003], [9.058, 6.115, 8.601], [0.001, 0.372, 10.658], [5.565, 9.463, 7.525], [1.804, 0.98, 8.649], [0.392, 4.55, 9.558], [3.583, 2.873, 5.869], [0.832, 9.074, 6.531], [7.144, 1.522, 10.193], [8.568, 6.41, 7.091], [1.456, 0.029, 9.894], [7.041, 9.083, 8.087], [3.903, 4.361, 8.166], [6.321, 5.563, 12.483], [1.005, 6.893, 8.204], [4.42, 4.039, 6.652], [9.868, 6.897, 6.202], [5.468, 7.875, 11.711], [2.903, 9.506, 15.111], [9.535, 0.22, 5.523], [8.294, 2.97, 8.152], [5.171, 5.466, 14.974], [2.639, 10.15, 16.615], [8.001, 0.454, 6.055], [0.483, 0.132, 6.257], [3.167, 1.306, 6.078], [6.786, 10.088, 5.318], [8.024, 4.979, 6.468], [2.945, 4.438, 12.962], [6.623, 7.475, 14.442], [6.468, 5.887, 14.111], [7.524, 7.674, 7.333], [7.779, 2.079, 5.877], [0.487, 0.898, 7.704], [6.867, 8.84, 9.637], [7.653, 4.847, 14.449], [7.997, 10.326, 7.585], [5.934, 3.531, 6.859], [3.774, 6.914, 6.288], [8.37, 2.554, 9.764], [1.796, 3.947, 10.136], [0.33, 0.68, 12.201], [7.532, 3.424, 6.801], [3.74, 5.77, 12.349], [3.947, 5.738, 9.039], [5.308, 9.598, 5.928], [4.627, 8.132, 5.577], [0.841, 7.464, 6.68], [4.285, 0.281, 5.511], [5.175, 1.369, 12.09], [6.959, 9.991, 12.014], [8.134, 7.616, 11.506], [6.684, 1.133, 11.717], [4.343, 5.45, 5.824], [0.066, 6.097, 9.26], [5.108, 6.266, 11.672], [8.305, 3.871, 10.653], [1.943, 4.991, 14.12], [2.001, 3.781, 11.752], [2.661, 5.366, 9.927], [9.666, 9.472, 10.505], [1.712, 0.873, 5.446], [9.106, 4.725, 15.197], [0.342, 1.174, 15.202], [3.565, 2.791, 20.51], [5.158, 7.223, 16.175], [5.326, 3.008, 17.146], [8.765, 8.037, 22.465], [0.419, 10.054, 13.827], [10.062, 2.786, 22.093], [2.151, 8.039, 20.992], [4.814, 2.786, 22.095], [6.286, 9.786, 20.703], [8.438, 1.503, 14.611], [7.323, 9.831, 16.789], [8.814, 6.286, 20.507], [8.575, 9.597, 18.289], [8.765, 1.039, 22.465], [10.062, 6.286, 22.093], [10.063, 9.785, 22.094], [7.399, 1.036, 20.989], [1.334, 6.485, 15.299], [2.23, 8.14, 18.845], [3.712, 2.679, 18.316], [3.134, 6.89, 16.208], [8.814, 9.785, 20.508], [3.516, 8.039, 22.468], [6.371, 1.152, 16.939], [6.985, 6.52, 16.911], [3.516, 4.543, 22.469], [2.15, 4.54, 20.993], [2.871, 6.274, 18.185], [4.85, 8.379, 17.866], [0.706, 4.537, 22.515], [3.516, 1.04, 22.468], [8.766, 4.538, 22.466], [1.037, 6.288, 20.704], [1.102, 5.858, 17.148], [8.816, 2.787, 20.507], [5.959, 8.036, 22.513], [7.679, 1.114, 18.794], [6.287, 2.786, 20.704], [0.082, 2.69, 17.995], [4.813, 9.786, 22.094], [1.081, 1.223, 17.088], [7.483, 7.966, 18.981], [5.958, 1.036, 22.516], [4.377, 8.878, 15.012], [1.036, 2.787, 20.706], [1.037, 9.788, 20.705], [7.4, 4.536, 20.99], [8.127, 2.155, 16.538], [2.149, 1.038, 20.994], [8.492, 6.364, 18.075], [9.55, 7.927, 17.479], [7.399, 8.037, 20.99], [3.606, 9.745, 18.428], [2.518, 4.391, 18.886], [1.519, 8.542, 14.972], [3.565, 9.788, 20.51], [4.813, 6.286, 22.093], [6.286, 6.286, 20.703], [3.565, 6.289, 20.509], [7.6, 4.541, 18.889], [10.372, -0.144, 17.852], [0.708, 8.037, 22.517], [7.706, 1.932, 12.746], [2.354, 1.058, 18.837], [8.702, 2.921, 18.307], [4.717, 5.759, 17.796], [9.03, 4.644, 16.83], [0.708, 1.036, 22.517], [2.528, 2.74, 16.722], [5.958, 4.535, 22.515], [4.837, 0.808, 18.262], [2.548, 0.044, 13.926], [-0.042, 8.371, 12.779], [8.969, 10.122, 14.379], [4.126, 3.795, 15.513], [8.065, 8.649, 15.33], [6.152, 4.692, 17.343], [1.202, 4.06, 17.56], [6.407, 1.194, 14.947], [9.931, 6.055, 14.843], [9.586, 3.355, 14.456], [0.919, 2.895, 14.396], [5.748, 9.204, 13.745], [0.714, 8.649, 17.761], [5.75, 6.959, 18.853], [3.448, 1.384, 12.754], [7.934, 5.601, 10.32], [5.457, 2.321, 13.673], [3.79, 3.255, 13.617], [8.259, 3.76, 12.508]]}, "run_times": ["melt and quench of 2 cells with the learned potential PET-MAD, 64 runs (162 atoms): 2,382 to 5,534 s each on 4 vCPUs (AMD EPYC, Intel Xeon).", "r²SCAN relaxation, 125 runs (162 atoms): 84 to 815 s each on 16 vCPUs (AMD EPYC, Intel Xeon).", "HSE06 single point, 4 runs (162 atoms): 413 to 590 s each on 16 vCPUs (AMD EPYC)."]}